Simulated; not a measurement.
{"property": "capture of carriers at a defect's level", "host": "zinc-blende InP", "formula": "InP", "space_group": "F-43m", "defect": "Ir on a site of In", "symbol": "Ir_In", "level": "(+1/0)", "series": ["Capture at the levels of Ir_In in zinc-blende InP", "Capture at the (+1/0) level of Ir_In in zinc-blende InP, alone and with a neighbouring defect", "Capture at the (+1/0) level of defects on a site of In in zinc-blende InP", "Capture at the (+1/0) level of Ir on a cation's site, in several hosts"], "method": "Every value is calculated by DFT, and not measured, in our plane-wave PAW DFT code. Each is under its method's name: the screened hybrid HSE06; DD-r²SCAN, which is r²SCAN with a share of 1/ε∞ = 0.103 of unscreened exact exchange; the middle-range hybrid HISS; or plain r²SCAN, whose gap is too narrow. The cell has 216 sites, on r²SCAN's lattice, with one mean-value k-point and smooth cutoffs centred on 330 eV (HSE06 and HISS) and 570 eV (DD-r²SCAN and r²SCAN). Each charge's start came from a search of many sites, shapes and spins in r²SCAN and HSE06. HSE06 relaxed those starts. To find two states that a downhill path joins, one charge's structure is then given the other charge and relaxed. Each method relaxed both states at those spins, and followed each along the line through the minima, with closed shells kept unpolarised. Lower electronic states were searched for at both minima's structures, and not at the other points. The points take a looser SCF tolerance than the default, which moved a test's energy by under 0.2 meV. Where the carrier leaves its orbital on the defect, the difference of the two curves is extended as a straight line. Levels have Kumagai and Oba's correction (Phys. Rev. B 89, 195205), and count from that method's own band edges. The ions beyond the cell are added, as a second vibration that a point charge displaces, to the relaxation energies, Huang–Rhys factors, light, barriers and cross-sections. Cross-sections follow Alkauskas, Yan and Van de Walle (Phys. Rev. B 90, 075202), on each method's anharmonic curves. All take HSE06's electron–phonon coupling with the bands within 26 meV of the edge, uncorrected for the cell's charge, and a point charge's Sommerfeld factor at HSE06's harmonic mean mass. That analysis is by our own code. There is no spin–orbit coupling, dispersion term, vibrational entropy or narrowing of the gap by vibrations.", "lab_check": {"result": "This kind missed most of the marks that were set before it was compared with measurements. Only its levels passed. The figures are HSE06's, mostly for Si, Ge and GaN, and no gate oxide or silicon nitride was checked.", "levels": "Passed in HSE06 and DD-r²SCAN, and missed in the other two. 55 of 57 were found, and missed by 0.13 eV on average (10% of the gap), and by up to 0.67. DD-r²SCAN's missed by 0.13, HISS's by 0.18 and r²SCAN's by 0.28. Differences within a host missed by 0.14 eV, which is 90% of their mean size, though those over 0.2 eV had the right sign in 93% of pairs. The only three in oxides (Ga₂O₃ and ZnO) were all about 0.4 eV too shallow (34 to 71% of their depth). HSE06's gaps of GaN and AlN are 8% too narrow, and the other hybrids' 5 to 16% too wide. Oxides' gaps may be further off.", "relaxation_energies": "Missed. 20 were too large by 0.17 eV on average (53% of the measured mean), as an offset and not a factor, and the other hybrids' were larger still. In GaN about 0.07 eV of that comes from how the measured ones are defined. Changes within a host were good to 28%, and those over 0.1 eV had the right sign in 96% of pairs. Ten phonon energies were 37% too low, largely as they leave out the ions beyond the cell.", "light": "Missed. All 16 energies were too low, by 0.45 eV on average (17%; DD-r²SCAN's missed by 12% and HISS's by 11%) and by up to 1.3 in ZnO, though changes over 0.2 eV within a host all had the right sign. Ten widths in GaN were within 11% on average, but their order was unreliable.", "cross_sections": "Missed badly. 30 of 44 got a value. The 16 that release under three times their relaxation energy were off by a median factor of 10, and by up to 10⁵. The other 14 were off by a median factor of about 6,000, and by up to 10¹⁰ or more, nearly all too low, as were all 7 at attractive centres.", "barriers": "Missed. The cross-sections' own had a value for only 11, which missed by 0.02 eV on average, or as much as their size. Of the 16 classical barriers on the curves, 8 were under 0.1 eV, and the rest were 0.12 to 2.3 eV. So a high barrier or a small cross-section here doesn't show that the real capture is slow."}, "known_error": "A random sample, of 69 levels of 25 defects, was repeated in HSE06 in a cell about twice as large, at one k-point. In gaps over 2 eV the levels moved by 0.3% of the gap on average, the relaxation energies by 1.5% of their mean and the barriers by 5% of theirs. In narrower gaps those were 1.3%, 7% and 27%, the last mostly in a few cases. Cross-sections typically moved under twofold, but at worst by over 10⁵ (in Ge). By the later, fuller set of those repeats, about one in nine distances between the minima, and one in seven Huang–Rhys factors, moved by 10% or more. Searching 26 crossings in all coordinates changed their barriers by about 20% of their mean, and lowered 5 by over 0.1 eV. In a small cell, VASP's HSE06 repeated 172 sums of the two relaxation energies to 0.3% of their mean in the wider gaps, and to 0.5% in the narrower. In one more it ended in another electronic state, and was 55% higher. A barrier that rests on an extended curve is rough. Searching 47 defects again, with three times the random moves, found a state that was over 0.1 eV lower at 5 of their 154 stable charges (3%), all in oxides.", "definitions": "Q is the mass-weighted distance along the straight line from the higher charge's minimum (x = 0) to the lower's (x = 1). A charge's relaxation energy is its energy at the other's structure above its own minimum. Its phonon energy is from the cell's curvature along Q about that minimum, and its Huang–Rhys factor counts the phonons in its relaxation. A barrier on the curves is the least classical energy at which the two states meet, with the carrier at its band's edge. Tunnelling or a crossing off the line can make a real activation energy far lower, and a repulsive centre's field adds to it. Marcus's is (released − λ)²/4λ, for the mean relaxation energy λ, where the two are within twofold. A capture is inverted if it releases more than the final charge's relaxation energy. Light's energies are vertical ones, between the level and that band's edge. They're given where they lie in the gap and both charges keep the carrier on the defect, and don't show that it glows. A width is at half height, for a Gaussian. It takes one vibration along the line for all those in the cell, and so is narrower than they would give wherever soft and stiff ones both take part. A cross-section is for direct capture by many phonons alone, into one final structure, and is the coefficient over √(3kT/m), with the density-of-states mass. It leaves out capture through excited or hydrogen-like states, other vibrations, Auger capture and light, so a real one can be far larger. The carrier is taken to be in its band, though many oxides trap holes by themselves. A host's atom between the sites, with an empty site beside it, has sometimes just swung aside by about 1 Å, with its bonds whole. A small v is a vacancy.", "notes_with_values_in_HSE06_unless_they_name_another_method": ["Some of these results are doubtful; see the notes after them."], "band_gap_eV": {"HSE06": 1.35, "DD-r²SCAN": 1.48, "HISS": 1.73, "r²SCAN": 1.03}, "level_above_valence_band_eV": {"HSE06": 0.7, "DD-r²SCAN": 0.74, "HISS": 0.75, "r²SCAN": 0.57}, "distance_between_the_minima_u½Å": {"HSE06": 2.62, "DD-r²SCAN": 2.44, "HISS": 2.6, "r²SCAN": 2.39}, "longest_move_of_an_atom_Å": {"HSE06": 0.12, "DD-r²SCAN": 0.11, "HISS": 0.12, "r²SCAN": 0.1}, "part_of_each_relaxation_energy_from_ions_beyond_the_cell_eV": 0.03, "states": [{"charge": 1, "net_spin_μB": 1, "structure_in_HSE06": "One Ir lies on a 4-fold site of In, with 4 P at 2.29 to 2.32 Å.", "relaxation_energy_eV": {"HSE06": 0.18, "DD-r²SCAN": 0.17, "HISS": 0.21, "r²SCAN": 0.14}, "phonon_energy_meV": {"HSE06": 14, "DD-r²SCAN": 14, "HISS": 15, "r²SCAN": 13}, "Huang_Rhys_factor": {"HSE06": 12.0, "DD-r²SCAN": 11.0, "HISS": 13.0, "r²SCAN": 9.5}}, {"charge": 0, "net_spin_μB": 2, "structure_in_HSE06": "One Ir lies on a 4-fold site of In, with 4 P at 2.29 to 2.34 Å.", "relaxation_energy_eV": {"HSE06": 0.18, "DD-r²SCAN": 0.17, "HISS": 0.21, "r²SCAN": 0.15}, "phonon_energy_meV": {"HSE06": 14, "DD-r²SCAN": 14, "HISS": 15, "r²SCAN": 13}, "Huang_Rhys_factor": {"HSE06": 12.0, "DD-r²SCAN": 11.0, "HISS": 13.0, "r²SCAN": 9.6}}], "electron_capture": {"reaction": "Ir_In(+1) + e⁻ → Ir_In(0)", "centre": "attractive", "energy_released_eV": {"HSE06": 0.65, "DD-r²SCAN": 0.74, "HISS": 0.98, "r²SCAN": 0.46}, "barrier_rests_on_an_extended_curve_in": "HSE06, DD-r²SCAN, HISS and r²SCAN", "barrier_on_the_curves_eV": {"HSE06": 0.31, "DD-r²SCAN": 0.46, "HISS": 0.68, "r²SCAN": 0.17}, "Marcus's_barrier_eV": {"HSE06": 0.31, "DD-r²SCAN": 0.48, "HISS": 0.7, "r²SCAN": 0.17}, "emitted_light_eV": {"HSE06": 0.47, "DD-r²SCAN": 0.57, "HISS": 0.77, "r²SCAN": 0.32}, "its_width_at_0_K_eV": {"HSE06": 0.13, "DD-r²SCAN": 0.13, "HISS": 0.15, "r²SCAN": 0.12}, "absorbed_light_that_frees_the_carrier_eV": {"HSE06": 0.83, "DD-r²SCAN": 0.91, "HISS": 1.19, "r²SCAN": 0.61}, "doubts_on_the_cross_section": "In HSE06 the capture releases over three times its relaxation energy, where one vibration gives far too little, and other routes usually take over. The coupling along the line is very weak, as it is where symmetry forbids it, so other vibrations, or a band just past the edge, may carry the capture. An attractive centre often captures much faster through its hydrogen-like states.", "direct_multiphonon_cross_section_at_300_K_cm²": {"HSE06": 2.5e-24, "DD-r²SCAN": "under 1e-24", "HISS": "under 1e-24", "r²SCAN": 1.4e-22}, "in_HSE06": {"coupling_eV_per_u½Å": 0.0, "coupling_taken_at": "Ir_In(0)", "Sommerfeld_factor_at_300_K": 3.8, "coefficient_at_300_K_cm³_per_s": 1e-16, "cross_section_cm²": {"150 K": "under 1e-24", "450 K": 2.2e-23}, "its_activation_energy_near_300_K_eV": 0.15}}, "hole_capture": {"reaction": "Ir_In(0) + h⁺ → Ir_In(+1)", "centre": "neutral", "energy_released_eV": {"HSE06": 0.7, "DD-r²SCAN": 0.74, "HISS": 0.75, "r²SCAN": 0.57}, "barrier_rests_on_an_extended_curve_in": "HSE06, DD-r²SCAN, HISS and r²SCAN", "barrier_on_the_curves_eV": {"HSE06": 0.39, "DD-r²SCAN": 0.52, "HISS": 0.36, "r²SCAN": 0.34}, "Marcus's_barrier_eV": {"HSE06": 0.37, "DD-r²SCAN": 0.48, "HISS": 0.34, "r²SCAN": 0.31}, "emitted_light_eV": {"HSE06": 0.52, "DD-r²SCAN": 0.57, "HISS": 0.54, "r²SCAN": 0.42}, "its_width_at_0_K_eV": {"HSE06": 0.13, "DD-r²SCAN": 0.13, "HISS": 0.15, "r²SCAN": 0.12}, "absorbed_light_that_frees_the_carrier_eV": {"HSE06": 0.88, "DD-r²SCAN": 0.91, "HISS": 0.96, "r²SCAN": 0.71}, "doubts_on_the_cross_section": "In HSE06 the capture releases over three times its relaxation energy, where one vibration gives far too little, and other routes usually take over.", "direct_multiphonon_cross_section_at_300_K_cm²": {"HSE06": 3.4e-19, "DD-r²SCAN": 1.6e-20, "HISS": 6.4e-19, "r²SCAN": 2.4e-18}, "its_range_among_the_hybrids_in_decades": 1.6, "in_HSE06": {"coupling_eV_per_u½Å": 0.011, "coupling_taken_at": "Ir_In(+1)", "Sommerfeld_factor_at_300_K": 1.0, "coefficient_at_300_K_cm³_per_s": 4.8e-12, "cross_section_cm²": {"150 K": 3.6e-21, "450 K": 5.4e-18}, "its_activation_energy_near_300_K_eV": 0.18}}, "agreement_between_methods": {"the_level_lies": {"in the gap's upper half": "HSE06 and r²SCAN", "in the gap's lower half": "DD-r²SCAN and HISS"}, "the_lower_barrier_on_the_curves_is": {"the electron's": "HSE06, DD-r²SCAN and r²SCAN", "the hole's": "HISS"}, "the_electron's_capture_is": {"inverted": "HSE06, DD-r²SCAN, HISS and r²SCAN"}, "the_hole's_capture_is": {"inverted": "HSE06, DD-r²SCAN, HISS and r²SCAN"}, "range_of_λ_among_the_hybrids_as_percent_of_its_mean": 23}, "atoms_in_HSE06": {"orbital_that_takes_the_carrier": "By Löwdin's projections at x = 0.5 and one k-point, which can make like atoms differ, it has 30% on Ir1 (mostly d), 16% on P2 (mostly p) and 15% on P3 (mostly p), and 7% on the half of the atoms that is furthest from the defect.", "bonds_and_near_distances_that_change_most_Å_from_+1_to_0": ["In2–P3 2.648 → 2.576", "In4–P2 2.648 → 2.576", "P2–Ir1 2.286 → 2.318", "P3–Ir1 2.286 → 2.318", "In1–P3 2.648 → 2.617", "In3–P2 2.648 → 2.617"], "columns": "atom | place at x = 0, in Å from the defect's middle | move to x = 1, in Å | moments at x = 0 and 1, in μB | Bader charges likewise", "nearest_atoms": ["Ir1 | 0.00 0.00 0.00 | 0.06 -0.01 0.01 | 0.39 0.85 | -0.17 -0.14", "P1 | -1.23 -1.36 1.36 | 0.01 0.01 -0.01 | 0.04 0.06 | -0.58 -0.59", "P2 | 1.36 1.23 1.37 | -0.04 0.08 0.08 | 0.04 0.13 | -0.58 -0.68", "P3 | 1.37 -1.37 -1.22 | -0.04 -0.07 -0.08 | 0.04 0.13 | -0.58 -0.68", "P4 | -1.35 1.34 -1.33 | 0.03 -0.02 0.02 | 0.14 0.16 | -0.72 -0.72", "In1 | 2.93 -0.01 -2.87 | -0.04 -0.04 0.01 | 0.00 0.01 | 0.96 0.97", "In2 | 0.00 -2.94 -2.86 | 0.02 -0.04 -0.05 | 0.00 0.04 | 0.96 0.97", "In3 | 2.93 2.87 0.01 | -0.04 -0.01 0.04 | 0.00 0.01 | 0.96 0.97", "In4 | 0.00 2.87 2.94 | 0.03 0.05 0.04 | 0.00 0.04 | 0.96 0.97"]}, "curves_in_HSE06": {"columns": "x | Q in u½Å | the cell's energy in eV above its own minimum, of Ir_In(+1) | of Ir_In(0). Brackets mark a point that the curve leaves out, as one charge's electrons are changing their state there or before it, and a dash one that wasn't obtained.", "points": ["-4.41 | -11.55 | 2.542 | –", "-3.13 | -8.21 | 1.376 | –", "-2.01 | -5.27 | 0.590 | –", "-0.96 | -2.52 | 0.138 | (0.377)", "0.00 | 0.00 | 0.000 | 0.153", "0.25 | 0.66 | 0.009 | 0.087", "0.50 | 1.31 | 0.038 | 0.039", "0.75 | 1.97 | 0.086 | 0.010", "1.00 | 2.62 | 0.152 | 0.000", "1.95 | 5.10 | (0.416) | 0.145", "2.92 | 7.65 | – | 0.609", "3.88 | 10.18 | – | 1.408", "4.88 | 12.79 | – | 2.604"]}, "host_crystal": {"primitive_cell_Å": ["2.9534 -2.9534 0.0000", "-2.9534 0.0000 -2.9533", "2.9534 2.9534 0.0000"], "supercell_matrix": [[-3, -6, -3], [-3, 0, 3], [-3, 0, -3]], "nearest_image_Å": 17.7, "means_over_directions_in_r²SCAN": {"optical_permittivity": 9.74, "static_permittivity": 12.7, "mean_longitudinal_optical_phonon_meV": 42}, "masses_of_one_band_and_valley_in_HSE06": {"electron": {"density_of_states": 0.081, "harmonic_mean": 0.081}, "hole": {"density_of_states": 0.68, "harmonic_mean": 0.17}}}, "notes_on_the_results": {"notes_with_values_in_HSE06_unless_they_name_another_method": ["In the search for starts Ir_In(0) had another spin within 0.1 eV, so its spin is undecided.", "In this host bonds that should be equal can come out slightly unequal. "]}, "run_times": ["HSE06 relaxation and search for lower electronic states in our DFT code, 3 runs (216 atoms): 35 to 71 s each on one H100.", "HSE06 in our DFT code: both charges' relaxations, the points of both curves, and the searches for lower electronic states (216 atoms): 501 s on one H100.", "HSE06 relaxation of the perfect supercell, and band edges in the primitive cell, in our DFT code (216 atoms): 14 s on one H100.", "HSE06 electron–phonon couplings with the band edges in our DFT code (216 atoms): 331 s on one H100.", "DD-r²SCAN in our DFT code: both charges' relaxations, the points of both curves, and the searches for lower electronic states (216 atoms): 1,269 s on one H100.", "DD-r²SCAN relaxation of the perfect supercell, and band edges in the primitive cell, in our DFT code (216 atoms): 27 s on one H100.", "HISS in our DFT code: both charges' relaxations, the points of both curves, and the searches for lower electronic states (216 atoms): 640 s on one H100.", "HISS relaxation of the perfect supercell, and band edges in the primitive cell, in our DFT code (216 atoms): 26 s on one H100.", "r²SCAN in our DFT code: both charges' relaxations, the points of both curves, and the searches for lower electronic states (216 atoms): 5,101 s on 32 vCPUs (AMD EPYC).", "r²SCAN relaxation of the perfect supercell, and band edges in the primitive cell, in our DFT code (216 atoms): 84 s on 32 vCPUs (AMD EPYC)."]}